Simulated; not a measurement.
{"formula": "LaAl3Si2", "space_group": "P6/mmm", "property": "optical response and colour of a metal", "method": {"name": "r²SCAN", "program": "dft", "known_error": "In our tests on 21 metals, its reflectance near 633 nm missed the measured one by 4 percentage points in the median, but by 19 to 28 in copper, TiN and AuAl₂, and in an earlier test by 38 in VN."}, "notes": ["The spectrum is that of independent particles, without local fields or spin–orbit coupling. The free electrons' damping isn't calculated, but taken as 0.1 eV. The transitions between bands are smeared by 0.1 eV, and their lifetimes, which would smooth peaks and dips, are left out.", "A reflectance is a flat surface's at normal incidence, and the colour is that of its mirror reflection in daylight. They and ε are means over polarisations. The film is free-standing and has that mean ε, and the sunlight is AM1.5G. The sphere is far smaller than the wavelength, and a value for a range is a mean over photon energy. The dip is the lowest clear local minimum from 390 to 750 nm, and its place is only rough.", "r²SCAN misplaces the f levels of La, so the transitions from or to them are unreliable.", "The lowest plasmon is taken as the first energy at which ε₁ rises through zero with an ε₂ under 2, or under 5 if that zero is sharp. The strongest peak of energy loss can lie far higher. Over 8 eV ε₁ often grazes zero, so the plasmon can be many eV wide, and another zero could have counted. Its energy hasn't been tested against measurement."], "structure": {"cell": {"a": 5.697, "c": 4.02}, "sites": [["La", "1a", 0, 0, 0], ["Al", "3g", 0.5, 0, 0.5], ["Si", "2c", "1/3", "2/3", 0]], "relaxed_in": "r²SCAN", "starting_structure": "a calculated one from the Alexandria database"}, "values": {"unscreened_plasma_energy_of_free_electrons_eV": 6.11, "least_unscreened_plasma_energy_over_polarisations_eV": 5.15, "polarisation_of_plasmon_and_onset": "along c", "lowest_plasmon_eV": 14.37, "interband_onset_eV": null, "reflectance_percent": {"450 nm": 66, "550 nm": 61, "633 nm": 66, "650 nm": 66}, "permittivity_at_633_nm": {"ε1": -6.8, "ε2": 28}, "dip_in_reflectance": {"wavelength_nm": 550, "reflectance_percent": 61}, "interband_ε2": {"0.5 eV": 92, "0.75 eV": 58, "1 eV": 35, "1.25 eV": 39, "1.5 eV": 34, "2 eV": 27, "3 eV": 20, "5 eV": 7.6}, "plasmonic_quality_−ε1/ε2_at_633_nm": 0.25, "colour_CIELAB": {"L*": 84, "a*": 3, "b*": -2, "C*": 3}, "sunlight_absorbed_by_an_opaque_piece_percent": 31, "daylight_through_a_10_nm_film_percent": 15, "width_of_hyperbolic_range_eV": 0.0, "absorption_of_a_small_sphere_in_water_um2_per_um3": {"400 to 700 nm": 9.7, "700 to 1350 nm": 3.4}, "mean_interband_ε2_from_800_to_2500_nm": 47}, "ground_state": {"method": "r²SCAN", "program": "dft", "energy_above_hull_meV_per_atom": 122, "magnetic_order": "none"}, "notes_on_the_results": {"notes": ["The free electrons' plasma energy is 6.11 eV (5.1 across c and 7.7 along c). The plasmon is given for light polarised along c, where the crystal conducts best. With the transitions between bands, the lowest plasmon lies at 14.37 eV, where that polarisation's ε₁ rises through zero and ε₂, with the free electrons' part, is 0.15.", "For light polarised along c, the ε₂ of the transitions between bands is already over 1 at 0.3 eV, the lowest energy that is looked at, so no onset is given. A clear window, in which it stays under 1 just above the plasmon, is looked for only where the plasmon lies under 5 eV.", "At 633 nm, by axis, ε is −0.67 + 32i across c and −19 + 19i along c. Depending on the polarisation, it reflects 61% across c and 75% along c, a contrast of 14 points.", "The absorption of a small sphere of it in water has no strong, clear peak between 0.5 and 5 eV, but rises to 53 μm² per μm³ by 5 eV. The sphere's plasmon needs ε₁ near −3.5 and a small ε₂."]}, "run_times": {"this_property": ["r²SCAN single point with independent-particle optics (6 atoms, 704 k-points, 62 bands, k·p interpolation between the k-points): 18 s on 4 vCPUs (AMD EPYC)."]}}